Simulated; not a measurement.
{"formula": "Cu3BrF4", "space_group": "P-1", "property": "electric field gradients and quadrupole couplings", "method": {"name": "r²SCAN+U (U = 3 eV on Cu)", "program": "dft", "known_error": "In our tests on 74 crystals, none a known magnet or with a U, 83 quadrupole couplings lay typically 10% from the measured ones, but small ones can be far off, and in four salts with nearly degenerate d orbitals Fe's Mössbauer splittings were mostly 1.6 to 3 times too large."}, "notes": ["The gradients are for atoms at rest. Vzz is the tensor's principal value of largest size. A coupling is the size of eQVzz/h, for the isotope's tabulated quadrupole moment Q (Stone, IAEA, INDC(NDS)-0833, 2021). A site's number counts its element's sites in the structure's order.", "The gradients are those of the magnetic state, whose order, uneven filling of the orbitals or slight distortion can give a site a gradient or an asymmetry that the structure's symmetry forbids. Where it makes a site's atoms differ, the largest is given. An NQR line leaves out the hyperfine field of that order, which would split it.", "The remaining notes are on the crystal's structure and ground state.", "In our tests on five chlorides and bromides, the gap in r²SCAN with a U was up to 1.5 eV too narrow. We have tested no fluoride, whose gap may be several eV too narrow.", "r²SCAN+U can choose the wrong magnetic order, or give one to a crystal that really has none.", "With a U, an order of the d orbitals can distort a crystal far more than it really does."], "caution": "Some of these results are doubtful; see the notes after them.", "values": {"sites": {"Cu1": {"Vzz_1e21_V_per_m2": 7.57, "asymmetry": 0.19, "Vzz_axis": "at 86° to its shortest bond (to F)", "isotope": "63Cu", "quadrupole_coupling_size_MHz": 40.3, "highest_NQR_line_MHz": 20.3}, "Cu2": {"Vzz_1e21_V_per_m2": 6.09, "asymmetry": 0.46, "Vzz_axis": "at 87° to its shortest bond (to F)", "isotope": "63Cu", "quadrupole_coupling_size_MHz": 32.4, "highest_NQR_line_MHz": 16.7}, "Cu3": {"Vzz_1e21_V_per_m2": -19.7, "asymmetry": 0.39, "Vzz_axis": "at 90° to its shortest bond (to F)", "isotope": "63Cu", "quadrupole_coupling_size_MHz": 105, "highest_NQR_line_MHz": 53.7}, "Cu4": {"Vzz_1e21_V_per_m2": -18.3, "asymmetry": 0.76, "Vzz_axis": "at 88° to its shortest bond (to F)", "isotope": "63Cu", "quadrupole_coupling_size_MHz": 97.2, "highest_NQR_line_MHz": 53.0}, "Br": {"Vzz_1e21_V_per_m2": -11.4, "asymmetry": 0.83, "isotope": "79Br", "quadrupole_coupling_size_MHz": 84.8, "highest_NQR_line_MHz": 47.0}, "F1": {"Vzz_1e21_V_per_m2": 11.4, "asymmetry": 0.52}, "F2": {"Vzz_1e21_V_per_m2": 10.7, "asymmetry": 0.73}, "F3": {"Vzz_1e21_V_per_m2": -10.1, "asymmetry": 0.53}, "F4": {"Vzz_1e21_V_per_m2": -7.93, "asymmetry": 0.37}}}, "structure": {"cell": {"a": 5.117, "b": 6.748, "c": 7.495, "alpha": 72.86, "beta": 85.27, "gamma": 68.55}, "sites": [["Cu", "1a", 0, 0, 0], ["Cu", "1b", 0, 0, 0.5], ["Cu", "2i", 0.2782, 0.4251, 0.1034], ["Cu", "2i", 0.2983, 0.4034, 0.6129], ["Br", "2i", 0.2873, 0.0244, 0.728], ["F", "2i", 0.0653, 0.2713, 0.0554], ["F", "2i", 0.085, 0.4498, 0.3339], ["F", "2i", 0.334, 0.6979, 0.4831], ["F", "2i", 0.4901, 0.4142, 0.871]], "relaxed_in": "r²SCAN+U (U = 3 eV on Cu)", "starting_structure": "a calculated one from the Alexandria database"}, "ground_state": {"method": "r²SCAN+U", "program": "dft", "energy_above_hull_meV_per_atom": 87, "magnetic_order": "antiferromagnetic", "kind_of_order_is_decided_in_this_method": false}, "notes_on_the_results": {"notes": ["By Löwdin's projections, Cu1's d orbitals hold 9.86 electrons, and dxy + dx²−y² − (dxz + dyz)/2 − dz² is −0.06, with z along the axis of Vzz; Cu3's d orbitals hold 9.21 electrons, and dxy + dx²−y² − (dxz + dyz)/2 − dz² is −0.71, with z along the axis of Vzz; Cu4's d orbitals hold 9.28 electrons, and dxy + dx²−y² − (dxz + dyz)/2 − dz² is −0.61, with z along the axis of Vzz. These counts move charge from anions to cations, so they compare only between sites with like neighbours, and to about 0.03 electron. A positive imbalance makes Vzz more positive, but uneven p orbitals, which aren't counted, often outweigh it.", "Where the asymmetry is near 1, Vzz's sign and axis say little.", "The remaining notes are on the crystal's structure and ground state.", "The crystal's relaxation began in space group C2/c with 16 atoms in the primitive cell, and didn't keep that symmetry.", "The electrons with a U may settle in several states, and this is the lowest that a search found in this cell."]}, "run_times": {"this_property": ["r²SCAN+U single point with electric field gradients (32 atoms, 96 k-points, spin-polarised): 92 s on 16 vCPUs (Intel Xeon).", "r²SCAN+U single point (32 atoms, 96 k-points, spin-polarised): 2.7 min on 16 vCPUs (Intel Xeon).", "Together these used 67 vCPU-minutes."]}}